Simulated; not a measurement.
{"formula": "La3SnO6", "space_group": "R-3", "property": "infrared spectrum", "method": {"name": "r²SCAN, from the harmonic vibrations at Γ and the Born charges", "program": "dft", "known_error": "In our tests of r²SCAN on 200 measured infrared and Raman lines of 41 crystals, half of the frequencies were within 1.6% and nine in ten within 7%, soft ones worst, but no intensity was compared with a measurement."}, "notes": ["By symmetry, the optical modes are 9Ag + 9Eg, seen in Raman spectra alone; and 10Au + 10Eu, seen in infrared spectra alone.", "Only a few kinds of bond are examined in naming a mode's motion, so it may also stretch others.", "An imaginary frequency means that in r²SCAN the crystal would distort along that vibration.", "The lines are at their harmonic, transverse frequencies, and a negative one is imaginary. Stability away from Γ wasn't calculated. Intensities are areas, averaged over directions and for a mole of the formula as it's written. A relative one has the largest as 100, and is null where symmetry forbids the line. Brackets give the direction of the field that is absorbed. Only the main shares of the kinetic energy are given.", "The values leave out spin–orbit coupling.", "The remaining notes are on the crystal's structure and ground state.", "The gap in r²SCAN is typically 20 to 30% too narrow, by our tests."], "structure": {"cell": {"a": 10.299, "c": 11.44}, "sites": [["La", "18f", 0.0394, 0.2662, 0.203], ["Sn", "3a", 0, 0, 0], ["Sn", "3b", 0, 0, 0.5], ["O", "18f", 0.0274, 0.1756, 0.8899], ["O", "18f", 0.0363, 0.2359, 0.4068]], "relaxed_in": "r²SCAN", "starting_structure": "a calculated one from the Alexandria database"}, "values": {"infrared_active_lines": 20, "strongest_line_cm-1": null, "as_calculated_for_the_unstable_structure": {"strongest_line_cm-1": 333, "its_intensity_km_per_mol": 2243, "total_intensity_km_per_mol": 9182, "highest_polar_longitudinal_frequency_cm-1": 565, "lines": [{"frequency_cm-1": -114, "symmetry": "Eu (⊥ c)", "relative_intensity": 44, "raman_active": false, "kinetic_energy": "Sn 53%, O 44%", "motion": "stretches Sn–O"}, {"frequency_cm-1": -112, "symmetry": "Au (∥ c)", "relative_intensity": 3, "raman_active": false, "kinetic_energy": "O 91%", "motion": "stretches Sn–O"}, {"frequency_cm-1": 76, "symmetry": "Au (∥ c)", "relative_intensity": 0, "raman_active": false, "kinetic_energy": "Sn 51%, La 43%"}, {"frequency_cm-1": 78, "symmetry": "Eu (⊥ c)", "relative_intensity": 0, "raman_active": false, "kinetic_energy": "La 80%"}, {"frequency_cm-1": 99, "symmetry": "Ag", "relative_intensity": null, "raman_active": true, "kinetic_energy": "La 97%"}, {"frequency_cm-1": 106, "symmetry": "Au (∥ c)", "relative_intensity": 0, "raman_active": false, "kinetic_energy": "La 53%, Sn 43%"}, {"frequency_cm-1": 119, "symmetry": "Eg", "relative_intensity": null, "raman_active": true, "kinetic_energy": "La 91%"}, {"frequency_cm-1": 121, "symmetry": "Ag", "relative_intensity": null, "raman_active": true, "kinetic_energy": "La 96%"}, {"frequency_cm-1": 130, "symmetry": "Eu (⊥ c)", "relative_intensity": 7, "raman_active": false, "kinetic_energy": "La 55%, O 26%, Sn 20%"}, {"frequency_cm-1": 139, "symmetry": "Eg", "relative_intensity": null, "raman_active": true, "kinetic_energy": "La 92%"}, {"frequency_cm-1": 149, "symmetry": "Au (∥ c)", "relative_intensity": 2, "raman_active": false, "kinetic_energy": "La 55%, Sn 29%, O 16%"}, {"frequency_cm-1": 168, "symmetry": "Eu (⊥ c)", "relative_intensity": 23, "raman_active": false, "kinetic_energy": "Sn 45%, La 29%, O 27%"}, {"frequency_cm-1": 181, "symmetry": "Ag", "relative_intensity": null, "raman_active": true, "kinetic_energy": "La 93%"}, {"frequency_cm-1": 193, "symmetry": "Eg", "relative_intensity": null, "raman_active": true, "kinetic_energy": "La 72%, O 28%"}, {"frequency_cm-1": 197, "symmetry": "Au (∥ c)", "relative_intensity": 7, "raman_active": false, "kinetic_energy": "La 58%, O 30%"}, {"frequency_cm-1": 205, "symmetry": "Eg", "relative_intensity": null, "raman_active": true, "kinetic_energy": "O 64%, La 36%"}, {"frequency_cm-1": 216, "symmetry": "Eu (⊥ c)", "relative_intensity": 23, "raman_active": false, "kinetic_energy": "La 46%, O 29%, Sn 25%"}, {"frequency_cm-1": 251, "symmetry": "Eg", "relative_intensity": null, "raman_active": true, "kinetic_energy": "O 95%", "motion": "stretches Sn–O"}, {"frequency_cm-1": 259, "symmetry": "Eu (⊥ c)", "relative_intensity": 30, "raman_active": false, "kinetic_energy": "O 83%"}, {"frequency_cm-1": 274, "symmetry": "Ag", "relative_intensity": null, "raman_active": true, "kinetic_energy": "O 99%"}, {"frequency_cm-1": 293, "symmetry": "Au (∥ c)", "relative_intensity": 11, "raman_active": false, "kinetic_energy": "O 64%, Sn 31%"}, {"frequency_cm-1": 295, "symmetry": "Ag", "relative_intensity": null, "raman_active": true, "kinetic_energy": "O 99%"}, {"frequency_cm-1": 308, "symmetry": "Au (∥ c)", "relative_intensity": 53, "raman_active": false, "kinetic_energy": "O 91%"}, {"frequency_cm-1": 308, "symmetry": "Eu (⊥ c)", "relative_intensity": 34, "raman_active": false, "kinetic_energy": "O 89%"}, {"frequency_cm-1": 314, "symmetry": "Eg", "relative_intensity": null, "raman_active": true, "kinetic_energy": "O 99%"}, {"frequency_cm-1": 324, "symmetry": "Au (∥ c)", "relative_intensity": 51, "raman_active": false, "kinetic_energy": "O 95%"}, {"frequency_cm-1": 328, "symmetry": "Ag", "relative_intensity": null, "raman_active": true, "kinetic_energy": "O 95%"}, {"frequency_cm-1": 333, "symmetry": "Eu (⊥ c)", "relative_intensity": 100, "raman_active": false, "kinetic_energy": "O 84%"}, {"frequency_cm-1": 350, "symmetry": "Ag", "relative_intensity": null, "raman_active": true, "kinetic_energy": "O 97%"}, {"frequency_cm-1": 368, "symmetry": "Eg", "relative_intensity": null, "raman_active": true, "kinetic_energy": "O 99%"}, {"frequency_cm-1": 397, "symmetry": "Eg", "relative_intensity": null, "raman_active": true, "kinetic_energy": "O 99%", "motion": "stretches Sn–O"}, {"frequency_cm-1": 421, "symmetry": "Au (∥ c)", "relative_intensity": 0, "raman_active": false, "kinetic_energy": "O 91%"}, {"frequency_cm-1": 424, "symmetry": "Ag", "relative_intensity": null, "raman_active": true, "kinetic_energy": "O 98%", "motion": "stretches Sn–O"}, {"frequency_cm-1": 434, "symmetry": "Eu (⊥ c)", "relative_intensity": 9, "raman_active": false, "kinetic_energy": "O 96%", "motion": "stretches Sn–O"}, {"frequency_cm-1": 486, "symmetry": "Au (∥ c)", "relative_intensity": 7, "raman_active": false, "kinetic_energy": "O 98%", "motion": "stretches Sn–O"}, {"frequency_cm-1": 517, "symmetry": "Eu (⊥ c)", "relative_intensity": 4, "raman_active": false, "kinetic_energy": "O 97%"}, {"frequency_cm-1": 521, "symmetry": "Eg", "relative_intensity": null, "raman_active": true, "kinetic_energy": "O 98%"}, {"frequency_cm-1": 568, "symmetry": "Ag", "relative_intensity": null, "raman_active": true, "kinetic_energy": "O 99%", "motion": "stretches Sn–O"}]}}, "ground_state": {"method": "r²SCAN", "program": "dft", "energy_above_hull_meV_per_atom": 104, "magnetic_order": "none"}, "notes_on_the_results": {"notes": ["No line or strength counts as a value, since the structure is unstable.", "The Born charges, as means over directions and each element's atoms, are 4.00 for La, 3.73 for Sn and −2.62 for O. A line's dipole needn't follow from the mean Born charges, since their principal values run from 1.56 to 4.47 for Sn and from −3.42 to −1.81 for O."]}, "run_times": {"this_property": ["r²SCAN DFPT Γ-point phonons, permittivity and Born charges with their ground state (20 atoms, 54 k-points, further k-points of its own for the field's response): 74 s on 16 vCPUs (AMD EPYC)."]}}